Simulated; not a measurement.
{"formula": "C16H12Br2N4O", "space_group": "Fdd2", "property": "spin–orbit splittings at the band edges", "method": {"name": "r²SCAN with spin–orbit coupling", "program": "dft", "known_error": "In our tests on 11 semiconductors with no atom heavier than tellurium, r²SCAN's split-off energies were typically 5% under the measured ones (in Carrier and Wei, arXiv:cond-mat/0403409), while its gaps are usually too narrow, and its spin splittings have had only one test against measurement (Sakano et al., arXiv:1205.3005)."}, "notes": ["The bands, and so the gap, were made self-consistent with spin–orbit coupling, with no atom moved.", "Coordinates of k are in the reciprocal axes of the conventional cell.", "The remaining notes are on the crystal's structure and ground state.", "In a crystal of molecules, the gap in r²SCAN+rVV10 was typically 35 to 45% narrower than by G₀W₀ in our tests."], "structure": {"cell": {"a": 13.368, "b": 29.874, "c": 7.383}, "sites": [["C", "16b", 0.0033, 0.0879, 0], ["C", "16b", 0.0153, 0.1347, 0.9877], ["C", "16b", 0.0376, 0.2907, 0.5644], ["C", "16b", 0.0546, 0.3374, 0.5772], ["C", "16b", 0.0747, 0.4302, 0.597], ["C", "16b", 0.0926, 0.157, 0.8935], ["C", "16b", 0.1054, 0.1519, 0.4323], ["C", "16b", 0.1146, 0.106, 0.4235], ["H", "16b", 0.0445, 0.4829, 0.0232], ["H", "16b", 0.0438, 0.1672, 0.505], ["H", "16b", 0.0617, 0.0836, 0.4876], ["H", "16b", 0.0827, 0.4661, 0.6079], ["H", "16b", 0.089, 0.2679, 0.6309], ["H", "16b", 0.1016, 0.3878, 0.0699], ["O", "8a", 0, 0, 0.4435], ["N", "16b", 0.0367, 0.2274, 0.9748], ["N", "16b", 0.1026, 0.2006, 0.8867], ["Br", "16b", 0.0949, 0.0492, 0.8819]], "relaxed_in": "r²SCAN+rVV10", "starting_structure": "a measured one from the Crystallography Open Database"}, "values": {"r²SCAN_gap_without_the_coupling_eV": 3.07, "r²SCAN_gap_with_the_coupling_eV": 3.06, "valence_top_at": "near k = (0.38, 0, 0.5)", "conduction_bottom_at": "near k = (0.5, 0, 0)", "valence_spin_splitting_meV": 3, "valence_spin_splitting_coefficient_α_eV_Å": "under 0.05", "conduction_spin_splitting_meV": 0}, "ground_state": {"method": "r²SCAN+rVV10", "program": "dft", "energy_above_hull_meV_per_atom": 347, "magnetic_order": "none"}, "notes_on_the_results": {"notes": ["Without the coupling, neither edge is a threefold level that lies clear of the other bands, so no split-off energy is given.", "Spins at the valence edge: the band's two branches lie 2.6 meV apart. The edge lies 0.120 Å⁻¹ from the zone-boundary point k = (0.5, 0.5, 0.5), where time reversal makes them meet, and 1.8 meV higher than the band there. Near that point they have no splitting that is linear in k, or one with a coefficient under 0.05 eV Å. The fit gives about 0.044, which is too small to be resolved here.", "Spins at the conduction edge: the band's two branches lie within 1 meV of each other. The edge is a valley away from the k-points at which time reversal makes them meet, so it has no linear coefficient."]}, "run_times": {"this_property": ["r²SCAN single point (70 atoms, 12 k-points): 31 s on 4 vCPUs (Intel Xeon).", "r²SCAN single point (70 atoms, 75 k-points): 41 s on 16 vCPUs (Intel Xeon).", "r²SCAN single point with band energies, 3 runs (70 atoms, 12 k-points): from 23 s (bands at 15 k-points) to 31 s (bands at 41 k-points) on 16 vCPUs, summing to 78 s.", "r²SCAN+SOC single point with band energies (70 atoms, 12 k-points, with a search for the band edges over many further k-points): 2.4 min on 16 vCPUs (AMD EPYC).", "Together these used 72 vCPU-minutes."]}}